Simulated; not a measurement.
{"subject": "A step of wet etching: the Si–O bond of Si(NH₂)(OH)₂–OSiH₃, attacked in water by HF with H₃O⁺, with 3 further water molecules", "context": "The cluster is a free molecule that stands for one site of silicon oxynitride, with no lattice to hold it. The etchant is met in acidified HF. Clusters and etchants are crossed systematically, so this needn't be a workable etch, and one step's rate isn't a film's etch rate.", "cluster_smiles": "N[Si:1](O)(O)[O:2][SiH3]", "etchant_smiles": "[FH:3].[OH3+]", "numbered_atoms": "1 is the centre, 2 leaves it, and 3 or an atom like it attacks. Protons on N, O, S and halogens are free to move, so the names are of the starting forms.", "total_charge": 1, "method": {"search": "A learned potential (OrbMol-v2), with a correction for the solvent that we fitted to DFT, searched at random for the complexes, intermediates and saddles, with protons passing directly or by way of the other molecules. It kept only paths on which the named etchant breaks the named bond, though a water may bind the centre too, and which leave the cluster's other bonds whole. So an attack by another of the molecules, on another bond or on a capping group may be faster. Most of that search ran on a quicker network that we taught to copy the potential, which then refined the lowest. All structures are closed shells, so no path by way of radicals, or of the solid's own electrons and holes, was searched.", "structures_and_vibrations": "B3LYP-D4 in PySCF, in a C-PCM continuum of water with SMD's radii (but at least 2 Å for metals), then converged the lowest candidates, followed each saddle downhill to both its ends by relaxations in short steps, and gave the vibrations, by differences of its forces. Its basis is def2-SVP on H to F, and def2-TZVP on heavier atoms without the main groups' f functions, with diffuse functions on N, chalcogens and halogens. Every structure, vibration and energy here is from DFT or beyond. ", "energies": "Final energies are single points by PySCF, in the def2-TZVPD basis with density fitting, in SMD's continuum of water at 25 °C, with SMD18's radii for Br and I and at least 2 Å for each metal. Elements past Kr have def2's scalar-relativistic core potentials, and there is no other relativity, no spin–orbit coupling and no counterpoise correction. The second continuum is C-PCM, with 1.2 times the van der Waals radii (1.32 Å for H, and at least 2.4 Å for metals) and no surface tensions. The values in a vacuum are on the same structures. There most ions with two or more negative charges don't bind their last electrons, which only the basis holds in. CCSD(T) is a composite estimate of its basis limit in a vacuum, with ωB97M-V's solvation energy added: Hartree–Fock in quadruple zeta, MP2's correlation extrapolated from triple and quadruple zeta (both by PySCF), and Psi4's DLPNO-CCSD(T) less its local MP2 in triple zeta, with its normal cut-offs, but for a tight one on pairs and looser ones on triples. The bases are jun-cc-pV(n+d)Z for H, B to F and Al to Cl, cc-pwCVnZ for the d block, and aug-cc-pwCVnZ less its highest diffuse shell for the heavier p block, with core potentials from Cu on. The d block's outer cores and the heavier p block's d shells are correlated, and other cores are frozen. On 14 small reactions of ours, the local approximation was 0.014 eV (0.6% of their mean size) from canonical CCSD(T) on average, and at most 0.04 eV (3%), and bound every complex a little too weakly.", "charges_and_bond_orders": "Charges, Wiberg's bond orders (both in intrinsic atomic orbitals) and frontier levels are ωB97M-V's in SMD. Atoms are numbered by their lines in that point's own structure, and angles are in degrees.", "free_energies": "A free energy adds to each method's energy the zero-point and thermal terms of a rigid rotor and harmonic oscillator, with Grimme's free-rotor entropy for soft modes, at 1 mol/L. Each state is the lowest arrangement that was found for it, with no symmetry number or entropy of conformers, so values are for one bond. Changes of conformer and of hydrogen bonds, the moves of protons away from an intermediate's centre or within the reactants' and products' complexes, and a metal's uptake of water are all taken to be fast.", "barriers_and_rates": "The barrier is the largest rise in free energy along the path, from the separate reactants, their complex, or any intermediate that is reached before that rise's top. B3LYP-D4, with estimated thermal terms, judges which minima off the path are so reached. But where such a minimum seemed deep enough to raise the barrier, and its way in lay within about 30 kJ/mol of that top, ωB97M-V at 25 °C settles it for all methods. Every method's barrier is along the path that is lowest by ωB97M-V, which needn't be its own lowest. Rates are Eyring's, with no tunnelling or recrossing. The continuum is that of pure water at 25 °C at every temperature, which is a rough stand-in for a hot or concentrated bath, and its own entropy is counted in the energy. Bringing molecules together costs a gas's entropy here, so a barrier from the separate reactants probably grows too fast with temperature, by roughly 15 kJ/mol in 100 K, and these rates give no reliable activation energy."}, "known_errors": "These calculations missed their check against measurements, in every method. On 31 measured rates of molecules in water, ωB97M-V's barriers are 13 kJ/mol (17%) off on average, which is over a hundredfold in rate. It orders 49 of 53 clearly different pairs of molecules' rates rightly, but its differences are about as far off as the measured ones are large. Against 19 etch rates of Si, Ge and their compounds, each taken as one site's barrier, it's 27 kJ/mol (30%) off, and orders only 16 of 21 clear pairs rightly, so it doesn't predict selectivities. Its 22 activation energies are 30 kJ/mol (51%) too low on average. No molecule tested an oxidation, fluoride's attack on Si, or any bond of Si or Ge but Si–O, and nothing tested HfO₂, ZrO₂, a low-k film or any III–V compound but AlN. For Si–O bonds, ωB97M-V's barriers are 13 kJ/mol (19%) too high on average for four methylsiloxanes with H₃O⁺ and OH⁻, but 30 (30%) too low against six etch rates of silica. In our own tests, three new searches in place of the one, with an earlier and less thorough way of following them up, moved 102 barriers by 4 kJ/mol (6%) on average, 13 of them by over 10, and by at most 26. Converging and vibrating the structures again in a triple-zeta basis on every atom moved 21 smaller cases' barriers by 1.2 kJ/mol (1.4%) on average, and by at most 4. The forces leave out the grid's response. Adding it, on a finer grid, moved 34 structures' free energies by 0.3 kJ/mol on average (0.4% of a typical barrier), and by at most 3.", "separate_reactants": {"about": "The zero of every level is the cluster alone at 1 mol/L, and the etchant together with its waters at 1 mol/L, each in the continuum. That leaves out the coming together of HF and H₃O⁺ from a dilute bath, whose free energy is +21 kJ/mol by ωB97M-V at 1 mol/L, from three waters round each.", "cluster": {"centre": "Si2", "centre's_charge": 1.91, "centre's_neighbours": [{"atoms": "Si2–O5", "group": "O(Si), which leaves", "length_ang": 1.635, "bond_order": 0.7, "charge": -1.03, "hydrogen_bonds_accepted": 0}, {"atoms": "Si2–N1", "group": "NH₂", "length_ang": 1.692, "bond_order": 0.83, "charge": -1.07, "hydrogen_bonds_accepted": 0, "angle_from_the_leaving_atom": 117}, {"atoms": "Si2–O3", "group": "OH", "length_ang": 1.646, "bond_order": 0.73, "charge": -0.92, "hydrogen_bonds_accepted": 0, "angle_from_the_leaving_atom": 103}, {"atoms": "Si2–O4", "group": "OH", "length_ang": 1.642, "bond_order": 0.74, "charge": -0.92, "hydrogen_bonds_accepted": 0, "angle_from_the_leaving_atom": 107}], "highest_filled_eV": -10.074, "lowest_empty_eV": 0.682}, "etchant_with_its_waters": {"molecules": "HF + H₃O⁺ + 3 H₂O", "highest_filled_eV": -12.274, "imaginary_modes_counted_as_real_per_cm": ["30i"]}}, "mechanism": "associative: the centre takes a new group, and the bond breaks afterwards", "lowest_path_found": [{"point": "the reactants' complex", "molecules": "Si₂H₈NO₃⁺ + HF + 4 H₂O", "free_energy_at_25_C_kJ_per_mol": {"ωB97M-V": -22.1, "PBE0-D3(BJ)": -26.7, "r²SCAN-D4": -25.3, "LC-ωPBE-D3(BJ)": -21.0, "ωB97M-V in C-PCM": -33.5}, "energy_without_thermal_terms_by_ωB97M-V_kJ_per_mol": -89.6, "centre": "Si2", "centre's_charge": 1.95, "centre's_neighbours": [{"atoms": "Si2–O5", "group": "O(Si), which leaves", "length_ang": 1.602, "bond_order": 0.77, "charge": -1.01, "hydrogen_bonds_accepted": 0}, {"atoms": "Si2–N1", "group": "NH₃", "length_ang": 1.827, "bond_order": 0.54, "charge": -0.81, "hydrogen_bonds_accepted": 0, "angle_from_the_leaving_atom": 102}, {"atoms": "Si2–O3", "group": "OH", "length_ang": 1.609, "bond_order": 0.82, "charge": -0.93, "hydrogen_bonds_accepted": 0, "angle_from_the_leaving_atom": 112}, {"atoms": "Si2–O4", "group": "OH", "length_ang": 1.606, "bond_order": 0.83, "charge": -0.93, "hydrogen_bonds_accepted": 0, "angle_from_the_leaving_atom": 113}], "imaginary_modes_counted_as_real_per_cm": ["7i"]}, {"point": "saddle 1", "what": "Between the two ends of its descents, Si2–F7 forms.", "unstable_mode_per_cm": "120i", "that_mode_mostly_changes": ["Si2–F7"], "free_energy_at_25_C_kJ_per_mol": {"ωB97M-V": -5.6, "PBE0-D3(BJ)": -1.8, "r²SCAN-D4": -7.8, "LC-ωPBE-D3(BJ)": -2.4, "ωB97M-V in C-PCM": -12.3}, "energy_without_thermal_terms_by_ωB97M-V_kJ_per_mol": -79.9, "centre": "Si2", "centre's_charge": 1.93, "centre's_neighbours": [{"atoms": "Si2–O5", "group": "O(Si), which leaves", "length_ang": 1.607, "bond_order": 0.77, "charge": -1.01, "hydrogen_bonds_accepted": 0}, {"atoms": "Si2–N1", "group": "NH₃", "length_ang": 1.851, "bond_order": 0.52, "charge": -0.79, "hydrogen_bonds_accepted": 0, "angle_from_the_leaving_atom": 99}, {"atoms": "Si2–O3", "group": "OH", "length_ang": 1.624, "bond_order": 0.8, "charge": -0.9, "hydrogen_bonds_accepted": 0, "angle_from_the_leaving_atom": 120}, {"atoms": "Si2–O4", "group": "OH", "length_ang": 1.617, "bond_order": 0.78, "charge": -0.9, "hydrogen_bonds_accepted": 1, "angle_from_the_leaving_atom": 114}, {"atoms": "Si2–F7", "group": "F", "length_ang": 2.48, "bond_order": 0.12, "charge": -0.63, "hydrogen_bonds_accepted": 1, "angle_from_the_leaving_atom": 81}]}, {"point": "intermediate 1", "what": "an adduct", "molecules": "Si₂H₈NO₃F + H₃O⁺ + 3 H₂O", "free_energy_at_25_C_kJ_per_mol": {"ωB97M-V": -56.8, "PBE0-D3(BJ)": -53.7, "r²SCAN-D4": -57.8, "LC-ωPBE-D3(BJ)": -55.5, "ωB97M-V in C-PCM": -54.2}, "energy_without_thermal_terms_by_ωB97M-V_kJ_per_mol": -138.4, "centre": "Si2", "centre's_charge": 1.91, "centre's_neighbours": [{"atoms": "Si2–O5", "group": "O(Si), which leaves", "length_ang": 1.654, "bond_order": 0.69, "charge": -1.03, "hydrogen_bonds_accepted": 0}, {"atoms": "Si2–N1", "group": "NH₃", "length_ang": 1.944, "bond_order": 0.43, "charge": -0.76, "hydrogen_bonds_accepted": 0, "angle_from_the_leaving_atom": 88}, {"atoms": "Si2–O3", "group": "OH", "length_ang": 1.675, "bond_order": 0.69, "charge": -0.88, "hydrogen_bonds_accepted": 1, "angle_from_the_leaving_atom": 119}, {"atoms": "Si2–O4", "group": "OH", "length_ang": 1.675, "bond_order": 0.69, "charge": -0.88, "hydrogen_bonds_accepted": 1, "angle_from_the_leaving_atom": 119}, {"atoms": "Si2–F7", "group": "F", "length_ang": 1.707, "bond_order": 0.51, "charge": -0.63, "hydrogen_bonds_accepted": 0, "angle_from_the_leaving_atom": 94}]}, {"point": "saddle 2", "what": "Between the two ends of its descents, Si2–O5 breaks and H24 moves from O9 to O5.", "unstable_mode_per_cm": "122i", "that_mode_mostly_changes": ["Si2–O5"], "free_energy_at_25_C_kJ_per_mol": {"ωB97M-V": -12.7, "PBE0-D3(BJ)": -3.2, "r²SCAN-D4": -7.1, "LC-ωPBE-D3(BJ)": -4.4, "ωB97M-V in C-PCM": -24.8}, "energy_without_thermal_terms_by_ωB97M-V_kJ_per_mol": -80.9, "centre": "Si2", "centre's_charge": 1.94, "centre's_neighbours": [{"atoms": "Si2–O5", "group": "OH(Si), which leaves", "length_ang": 2.328, "bond_order": 0.2, "charge": -0.87, "hydrogen_bonds_accepted": 0}, {"atoms": "Si2–N1", "group": "NH₃", "length_ang": 1.844, "bond_order": 0.54, "charge": -0.79, "hydrogen_bonds_accepted": 0, "angle_from_the_leaving_atom": 175}, {"atoms": "Si2–O3", "group": "OH", "length_ang": 1.609, "bond_order": 0.82, "charge": -0.92, "hydrogen_bonds_accepted": 0, "angle_from_the_leaving_atom": 86}, {"atoms": "Si2–O4", "group": "OH", "length_ang": 1.614, "bond_order": 0.81, "charge": -0.92, "hydrogen_bonds_accepted": 0, "angle_from_the_leaving_atom": 85}, {"atoms": "Si2–F7", "group": "F", "length_ang": 1.612, "bond_order": 0.61, "charge": -0.58, "hydrogen_bonds_accepted": 0, "angle_from_the_leaving_atom": 80}]}, {"point": "the products' complex", "molecules": "SiH₇NO₃F⁺ + SiH₄O + 3 H₂O", "free_energy_at_25_C_kJ_per_mol": {"ωB97M-V": -37.4, "PBE0-D3(BJ)": -29.3, "r²SCAN-D4": -33.9, "LC-ωPBE-D3(BJ)": -32.2, "ωB97M-V in C-PCM": -46.5}, "energy_without_thermal_terms_by_ωB97M-V_kJ_per_mol": -115.0, "centre": "Si2", "centre's_charge": 1.93, "centre's_neighbours": [{"atoms": "Si2–O5", "group": "OH(Si), which leaves", "length_ang": 3.811, "bond_order": 0, "charge": -0.9, "hydrogen_bonds_accepted": 1}, {"atoms": "Si2–N1", "group": "NH₃", "length_ang": 1.929, "bond_order": 0.46, "charge": -0.77, "hydrogen_bonds_accepted": 0}, {"atoms": "Si2–O3", "group": "OH", "length_ang": 1.636, "bond_order": 0.77, "charge": -0.93, "hydrogen_bonds_accepted": 0}, {"atoms": "Si2–O4", "group": "OH", "length_ang": 1.646, "bond_order": 0.75, "charge": -0.92, "hydrogen_bonds_accepted": 0}, {"atoms": "Si2–F7", "group": "F", "length_ang": 1.636, "bond_order": 0.58, "charge": -0.6, "hydrogen_bonds_accepted": 0}, {"atoms": "Si2–O9", "group": "OH₂", "length_ang": 1.844, "bond_order": 0.46, "charge": -0.71, "hydrogen_bonds_accepted": 0}]}], "another_path": {"mechanism": "associative: the centre takes a new group, and the bond breaks afterwards", "points": ["the reactants' complex", "saddle 1", "intermediate 1", {"point": "saddle 3", "what": "Between the two ends of its descents, H24 moves from O8 to O5.", "unstable_mode_per_cm": "598i", "that_mode_mostly_changes": ["O5–H24", "O8–H24"], "free_energy_at_25_C_kJ_per_mol": {"ωB97M-V": -9.6, "PBE0-D3(BJ)": -7.1, "r²SCAN-D4": -11.8, "LC-ωPBE-D3(BJ)": -7.7, "ωB97M-V in C-PCM": -10.7}, "energy_without_thermal_terms_by_ωB97M-V_kJ_per_mol": -88.1, "centre": "Si2", "centre's_charge": 1.92, "centre's_neighbours": [{"atoms": "Si2–O5", "group": "O(Si), which leaves", "length_ang": 1.834, "bond_order": 0.45, "charge": -0.92, "hydrogen_bonds_accepted": 1}, {"atoms": "Si2–N1", "group": "NH₃", "length_ang": 1.867, "bond_order": 0.52, "charge": -0.79, "hydrogen_bonds_accepted": 0, "angle_from_the_leaving_atom": 86}, {"atoms": "Si2–O3", "group": "OH", "length_ang": 1.647, "bond_order": 0.76, "charge": -0.89, "hydrogen_bonds_accepted": 1, "angle_from_the_leaving_atom": 92}, {"atoms": "Si2–O4", "group": "OH", "length_ang": 1.652, "bond_order": 0.75, "charge": -0.88, "hydrogen_bonds_accepted": 0, "angle_from_the_leaving_atom": 87}, {"atoms": "Si2–F7", "group": "F", "length_ang": 1.687, "bond_order": 0.53, "charge": -0.64, "hydrogen_bonds_accepted": 0, "angle_from_the_leaving_atom": 174}], "other_changing_bonds": [{"atoms": "O5–H24", "length_ang": 1.22, "bond_order": 0.4}, {"atoms": "O8–H24", "length_ang": 1.202, "bond_order": 0.43}]}, {"point": "intermediate 2", "what": "an adduct", "molecules": "Si₂H₉NO₃F⁺ + 4 H₂O", "free_energy_at_25_C_kJ_per_mol": {"ωB97M-V": -26.2, "PBE0-D3(BJ)": -17.8, "r²SCAN-D4": -23.6, "LC-ωPBE-D3(BJ)": -22.4, "ωB97M-V in C-PCM": -31.8}, "energy_without_thermal_terms_by_ωB97M-V_kJ_per_mol": -99.7, "centre": "Si2", "centre's_charge": 1.91, "centre's_neighbours": [{"atoms": "Si2–O5", "group": "OH(Si), which leaves", "length_ang": 1.863, "bond_order": 0.43, "charge": -0.84, "hydrogen_bonds_accepted": 0}, {"atoms": "Si2–N1", "group": "NH₃", "length_ang": 1.932, "bond_order": 0.47, "charge": -0.77, "hydrogen_bonds_accepted": 0, "angle_from_the_leaving_atom": 176}, {"atoms": "Si2–O3", "group": "OH", "length_ang": 1.63, "bond_order": 0.77, "charge": -0.91, "hydrogen_bonds_accepted": 0, "angle_from_the_leaving_atom": 87}, {"atoms": "Si2–O4", "group": "OH", "length_ang": 1.641, "bond_order": 0.75, "charge": -0.92, "hydrogen_bonds_accepted": 1, "angle_from_the_leaving_atom": 93}, {"atoms": "Si2–F7", "group": "F", "length_ang": 1.631, "bond_order": 0.59, "charge": -0.6, "hydrogen_bonds_accepted": 0, "angle_from_the_leaving_atom": 88}]}, {"point": "saddle 4", "what": "Between the two ends of its descents, Si2–O5 breaks.", "unstable_mode_per_cm": "77i", "that_mode_mostly_changes": ["Si2–O5"], "free_energy_at_25_C_kJ_per_mol": {"ωB97M-V": -3.3, "PBE0-D3(BJ)": 3.4, "r²SCAN-D4": -0.7, "LC-ωPBE-D3(BJ)": 5.8, "ωB97M-V in C-PCM": -15.4}, "energy_without_thermal_terms_by_ωB97M-V_kJ_per_mol": -77.5, "centre": "Si2", "centre's_charge": 1.99, "centre's_neighbours": [{"atoms": "Si2–O5", "group": "OH(Si), which leaves", "length_ang": 2.698, "bond_order": 0.08, "charge": -0.91, "hydrogen_bonds_accepted": 0}, {"atoms": "Si2–N1", "group": "NH₃", "length_ang": 1.81, "bond_order": 0.57, "charge": -0.81, "hydrogen_bonds_accepted": 0, "angle_from_the_leaving_atom": 71}, {"atoms": "Si2–O3", "group": "OH", "length_ang": 1.594, "bond_order": 0.85, "charge": -0.9, "hydrogen_bonds_accepted": 1, "angle_from_the_leaving_atom": 83}, {"atoms": "Si2–O4", "group": "OH", "length_ang": 1.614, "bond_order": 0.8, "charge": -0.88, "hydrogen_bonds_accepted": 0, "angle_from_the_leaving_atom": 75}, {"atoms": "Si2–F7", "group": "F", "length_ang": 1.61, "bond_order": 0.63, "charge": -0.58, "hydrogen_bonds_accepted": 0, "angle_from_the_leaving_atom": 171}]}, "the products' complex"]}, "net_reaction": {"about": "That bond's reaction with the neutral reagent, between separate molecules in the continuum with no explicit water, each at 1 mol/L but for water, which is pure. Against eight measured equilibria, ωB97M-V's net reactions are 28 kJ/mol (109%) too favourable for the four in which HF replaces a borate's OH, and 6 (47%) off on average for the rest. Against the NBS tables (Wagman et al., J. Phys. Chem. Ref. Data 11, Suppl. 2, 1982), ωB97M-V in SMD hydrates a lone HF 14 kJ/mol (43%) too weakly, and a water 4 kJ/mol (16%) too strongly, which by itself makes the side with HF too high.", "smiles": "F + N[Si](O)(O)O[SiH3] >> N[Si](O)(O)F + O[SiH3]", "free_energy_at_25_C_kJ_per_mol": {"ωB97M-V": -33.1, "PBE0-D3(BJ)": -31.2, "r²SCAN-D4": -35.5, "LC-ωPBE-D3(BJ)": -30.6, "CCSD(T)": -31.0, "ωB97M-V in C-PCM": -29.8}, "energy_without_thermal_terms_by_ωB97M-V_kJ_per_mol": -26.9}, "other_saddles_or_held_points": {"about": "These are the structures' own B3LYP-D4 energies, with no thermal terms, above the reactants' complex. None is on the paths above.", "list": [{"between": ["intermediate 1", "an adduct"], "is_a_saddle": true, "energy_kJ_per_mol": 27.6, "changing_bonds_ang": ["Si–O 2.60"]}, {"between": ["an adduct", "an adduct"], "is_a_saddle": true, "energy_kJ_per_mol": 38.9, "changing_bonds_ang": ["O–H 1.23", "O–H 1.19"]}, {"between": ["the products' complex", "an adduct"], "is_a_saddle": true, "energy_kJ_per_mol": 44.6, "changing_bonds_ang": ["Si–O 2.94"]}]}, "starts_in_the_search": 10223, "series": ["Si–OSiH₃, with OH or NH₂ on the centre, in which what changes is the number of NH₂ groups on the centre", "Si(NH₂)(OH)₂–OSiH₃ with each etchant"], "structures_ang": {"the separate cluster": ["N 1.015 1.491 1.122", "Si -0.299 0.729 0.376", "O -1.072 -0.232 1.466", "O -1.220 1.950 -0.220", "O 0.027 -0.289 -0.861", "Si 0.320 -1.846 -1.307", "H 1.499 2.260 0.663", "H 1.644 0.965 1.724", "H -1.303 0.148 2.327", "H -1.840 1.751 -0.938", "H -0.870 -2.689 -1.037", "H 0.619 -1.855 -2.758", "H 1.481 -2.383 -0.555"], "the reactants' complex": ["N -0.075 -1.991 1.404", "Si 0.990 -0.525 1.173", "O 1.792 -0.757 -0.202", "O -0.003 0.736 1.221", "O 1.960 -0.610 2.445", "Si 3.157 -0.107 3.466", "F -1.791 -2.402 -0.701", "O 0.740 0.350 -2.371", "O -3.064 1.472 -1.631", "O -1.730 -0.787 -2.432", "O -0.534 2.228 -0.897", "H 0.472 -2.858 1.486", "H -0.647 -1.930 2.258", "H 1.454 -0.377 -1.063", "H -0.200 1.318 0.430", "H 2.870 1.276 3.913", "H 4.454 -0.151 2.753", "H 3.176 -1.028 4.623", "H -0.741 -2.134 0.606", "H -3.700 1.364 -0.905", "H 0.405 1.199 -1.989", "H 1.276 0.578 -3.146", "H -2.275 -0.004 -2.169", "H -3.542 1.962 -2.319", "H -0.804 -0.439 -2.511", "H -1.764 -1.666 -1.478", "H -0.398 3.184 -0.808", "H -1.480 2.099 -1.153"], "saddle 1": ["N -1.590 -1.821 2.233", "Si -0.801 -0.402 1.345", "O 0.057 0.163 2.603", "O -0.020 -1.163 0.151", "O -2.132 0.356 0.860", "Si -2.724 1.753 0.185", "F 0.234 1.677 0.475", "O -0.572 -0.523 -2.499", "O 3.283 0.633 -1.735", "O 2.638 -1.338 0.119", "O 0.845 1.593 -1.801", "H -2.193 -2.376 1.611", "H -0.899 -2.474 2.625", "H 0.555 0.973 2.401", "H 0.281 0.850 -2.179", "H -2.402 2.917 1.037", "H -4.193 1.575 0.128", "H -2.199 1.935 -1.185", "H 0.977 -1.235 0.153", "H -0.505 -0.884 -1.587", "H -1.516 -0.347 -2.636", "H 2.944 -2.239 -0.077", "H 3.582 0.238 -2.569", "H 3.155 -0.124 -1.117", "H -2.184 -1.518 3.017", "H 3.022 -1.126 0.987", "H 1.797 1.257 -1.837", "H 0.561 1.650 -0.705"], "intermediate 1": ["N -0.723 0.611 0.206", "Si 0.700 0.141 1.444", "O 0.190 -1.446 1.280", "O 1.759 0.813 0.334", "O -0.031 1.118 2.561", "Si 0.285 1.602 4.106", "F 1.968 -0.297 2.500", "O -0.183 -1.062 -2.969", "O -0.322 -2.753 -1.064", "O 1.751 0.491 -2.375", "O -2.344 0.377 -2.897", "H -1.641 0.339 0.571", "H -0.760 1.622 0.045", "H 0.690 -2.081 1.816", "H 1.656 1.365 -2.785", "H 1.585 2.311 4.185", "H -0.802 2.529 4.500", "H 0.299 0.444 5.033", "H 2.690 0.790 0.606", "H -1.040 -0.516 -2.964", "H -0.254 -1.753 -2.203", "H 0.596 -0.420 -2.740", "H -0.182 -2.291 -0.199", "H -1.197 -3.166 -1.002", "H -0.628 0.170 -0.713", "H 1.754 0.653 -1.398", "H -2.885 0.312 -3.701", "H -2.932 0.099 -2.176"], "saddle 2": ["N -2.832 -0.938 -0.783", "Si -1.030 -0.557 -0.882", "O -0.588 -1.352 0.444", "O -1.180 1.048 -0.951", "O 1.244 -0.162 -1.185", "Si 2.306 -1.073 -2.093", "F -0.788 -1.323 -2.279", "O -3.861 0.270 1.570", "O 1.139 2.332 -0.414", "O 1.666 -0.968 1.861", "O 1.718 1.822 2.147", "H -3.251 -0.514 0.078", "H -3.020 -1.947 -0.743", "H 0.295 -1.222 0.880", "H 1.608 -1.449 2.703", "H 2.023 -2.490 -1.779", "H 3.691 -0.717 -1.706", "H 2.116 -0.825 -3.542", "H -0.405 1.646 -0.809", "H 1.018 2.068 2.771", "H -3.667 1.221 1.566", "H -3.407 -0.065 2.360", "H 1.370 2.280 0.554", "H 1.437 0.794 -0.977", "H -3.362 -0.573 -1.583", "H 2.498 -1.267 1.460", "H 1.566 3.121 -0.781", "H 1.696 0.838 2.112"], "the products' complex": ["N -1.837 3.038 -0.862", "Si -0.605 1.560 -0.725", "O -1.596 0.869 0.378", "O -0.726 1.370 -2.355", "O -1.059 -1.604 1.351", "Si -0.617 -2.776 0.260", "F 0.504 2.608 -0.135", "O 2.227 -0.011 1.385", "O 0.639 0.205 -0.600", "O 1.225 -0.578 -3.038", "O 0.624 -1.021 3.388", "H -2.748 2.742 -1.229", "H -1.497 3.778 -1.485", "H -1.372 -0.029 0.725", "H -0.163 0.704 -2.796", "H 0.857 -2.835 0.107", "H -1.104 -4.106 0.707", "H -1.261 -2.424 -1.025", "H -2.017 3.476 0.048", "H 1.710 -0.327 2.163", "H -0.482 -1.452 2.143", "H 1.291 0.138 0.189", "H 2.614 0.836 1.654", "H 1.036 -0.172 -1.434", "H 1.046 -1.499 -3.285", "H 2.057 -0.342 -3.479", "H 0.985 -1.756 3.911", "H 0.269 -0.393 4.039"], "saddle 3": ["N 0.630 -1.902 -0.356", "Si 1.531 -0.350 0.158", "O 0.820 0.530 1.355", "O 2.882 0.066 -0.697", "O 0.558 0.503 -1.142", "Si 1.151 1.386 -2.446", "F 2.379 -1.280 1.281", "O -1.848 0.512 -0.874", "O -0.778 2.645 0.794", "O -1.034 -0.678 3.015", "O -2.067 -1.538 0.689", "H -0.357 -1.902 -0.021", "H 1.066 -2.751 0.022", "H 0.258 1.310 1.108", "H -0.272 -0.264 2.546", "H 1.991 2.510 -1.987", "H -0.067 1.912 -3.107", "H 1.886 0.515 -3.386", "H 3.730 -0.238 -0.341", "H -1.811 -1.296 1.621", "H -2.307 0.391 -1.723", "H -2.074 -0.283 -0.285", "H -1.223 2.979 1.588", "H -0.657 0.503 -1.034", "H 0.579 -2.009 -1.376", "H -0.645 -1.363 3.580", "H -1.479 2.211 0.275", "H -2.840 -2.119 0.742"], "intermediate 2": ["N -0.555 2.574 -0.279", "Si 0.177 0.796 -0.086", "O 0.791 0.750 -1.596", "O -1.309 0.244 0.341", "O 0.972 -0.866 0.185", "Si 1.747 -1.835 -0.973", "F 1.090 1.368 1.139", "O 0.262 2.655 -3.399", "O -1.449 -0.219 3.174", "O 0.750 -1.661 2.545", "O -1.872 -2.380 0.360", "H 0.160 3.281 -0.482", "H -1.248 2.635 -1.032", "H 0.605 1.459 -2.267", "H -0.054 -1.185 2.891", "H 2.079 -3.070 -0.228", "H 0.818 -2.134 -2.077", "H 2.978 -1.174 -1.447", "H -1.475 -0.737 0.317", "H -1.749 -2.810 -0.501", "H 1.061 3.121 -3.693", "H -0.120 2.287 -4.212", "H -1.553 0.145 2.272", "H 0.894 -1.244 1.174", "H -1.030 2.879 0.578", "H 0.548 -2.608 2.609", "H -1.281 0.550 3.740", "H -1.237 -2.822 0.946"], "saddle 4": ["N 0.687 -1.963 -0.245", "Si 1.762 -0.651 0.387", "O 0.964 0.461 1.204", "O 2.842 -0.259 -0.746", "O 0.318 0.318 -1.676", "Si 1.009 1.502 -2.609", "F 2.551 -1.465 1.531", "O -2.184 0.457 -0.724", "O -0.643 2.354 0.497", "O -0.840 -0.495 3.196", "O -1.822 -1.658 0.950", "H -0.267 -1.944 0.209", "H 1.078 -2.904 -0.096", "H 0.372 1.210 0.856", "H -0.148 -0.053 2.662", "H 1.754 2.476 -1.777", "H -0.058 2.220 -3.351", "H 1.938 0.862 -3.566", "H 3.789 -0.257 -0.532", "H -1.603 -1.293 1.847", "H -2.990 0.452 -1.262", "H -2.218 -0.341 -0.140", "H -1.000 2.768 1.298", "H -0.644 0.393 -1.436", "H 0.524 -1.844 -1.254", "H -1.366 0.226 3.573", "H -1.385 1.833 0.112", "H -2.422 -2.405 1.091"]}, "run_times": ["search by a learned potential (OrbMol-v2) plus a model of solvation (28 atoms): 912 s on 32 vCPUs (AMD EPYC).", "convergence of saddles, with the descents to their ends, by B3LYP-D4 in C-PCM water, in PySCF, 7 runs (28 atoms): 621 to 789 s each on 8 vCPUs (AMD EPYC, Intel Xeon).", "relaxation of the lowest candidates by B3LYP-D4 in C-PCM water, in PySCF, 6 runs (28 atoms): 106 to 522 s each on 8 vCPUs (AMD EPYC, Intel Xeon).", "vibrations by B3LYP-D4 in C-PCM water, in PySCF, 9 runs (28 atoms): 748 to 1,082 s each on 16 vCPUs (AMD EPYC, Intel Xeon).", "def2-TZVPD single points in PySCF, in four functionals in SMD water, and in ωB97M-V also in C-PCM and a vacuum, 17 runs (2 to 28 atoms): 11 to 1,080 s each on 4 vCPUs (AMD EPYC, Intel Xeon).", "search by a learned potential (OrbMol-v2) plus a model of solvation, 3 runs (13 to 15 atoms): 108 to 392 s each on 16 vCPUs (AMD EPYC, Intel Xeon).", "relaxation of the lowest candidates by B3LYP-D4 in C-PCM water, in PySCF, 9 runs (2 to 15 atoms): 12 to 188 s each on 4 vCPUs (AMD EPYC, Intel Xeon).", "vibrations by B3LYP-D4 in C-PCM water, in PySCF, 5 runs (2 to 15 atoms): 7 to 311 s each on 4 vCPUs (AMD EPYC).", "search by a learned potential (OrbMol-v2) plus a model of solvation, 3 runs (2 to 9 atoms): 11 to 216 s each on 4 vCPUs (AMD EPYC)."]}